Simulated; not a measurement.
{"formula": "Ni9PdSb2", "space_group": "P4/mmm", "property": "magnetocrystalline anisotropy and orbital moments", "method": {"name": "r²SCAN with spin–orbit coupling, in the projected form, by second variation, summed by tetrahedra, without the spins' canting", "program": "dft", "known_error": "On 20 ferromagnetic metals in our tests, given their measured structures and orders, it had the measured easy direction for 16 and the anisotropy constant within a factor of two for 10, but another order can reverse its sign. r²SCAN has no unique form for spins that can tilt. On 60 random magnets with small cells, in the DFT code but with smearing, older PAW data and coarser k-meshes, the spin–orbit part in its multicollinear form, which we trust less, differed from the projected form's by a median of 21%, and had the other sign for 6."}, "notes": ["The anisotropy is for 0 K, and includes the dipolar energy. We haven't tested the orbital moments against measurements.", "An element's sites are numbered as they come in the structure.", "The remaining notes are on the crystal's structure and ground state.", "r²SCAN can give a metal moments that are too large, or that the real one lacks, and can choose the wrong order."], "structure": {"cell": {"a": 3.669, "c": 10.962}, "sites": [["Ni", "1a", 0, 0, 0], ["Ni", "2e", 0, 0.5, 0.5], ["Ni", "2g", 0, 0, 0.3351], ["Ni", "4i", 0, 0.5, 0.1621], ["Pd", "1c", 0.5, 0.5, 0], ["Sb", "2h", 0.5, 0.5, 0.3273]], "relaxed_in": "r²SCAN", "starting_structure": "a calculated one from the Alexandria database"}, "values": {"anisotropy_constant_MJ_per_m3": 0.25, "anisotropy_energy_meV_per_magnetic_atom": 0.046, "easy_axis": "c", "direction_is_clear_of_the_k_point_error": true, "spin_magnetisation_T": 0.18, "orbital_moments_μB": {"spins along c": {"Ni1": 0.05, "Ni2": 0.026, "Ni4": 0.038, "Pd": 0.033}, "spins along a": {"Ni1": 0.061, "Ni2": 0.013, "Ni4": 0.032, "Pd": 0.024}}}, "ground_state": {"method": "r²SCAN", "program": "dft", "energy_above_hull_meV_per_atom": 86, "magnetic_order": "ferromagnetic"}, "notes_on_the_results": {"notes": ["Spin–orbit coupling is added to the collinear state by second variation. In r²SCAN the spin moments within atomic spheres are Ni1 0.87, Ni2 −0.24, Ni4 0.47, Pd 0.18 μB.", "The easy axis is c. Spins at right angles to it, along a, cost 0.046 meV per magnetic atom more, so K = 0.251 MJ/m³, to within about 0.046 from the k-points and how they are summed.", "In meV per magnetic atom, the energy along a less that along c is made of +0.067 from spin–orbit coupling in second variation with smearing, −0.017 from removing the smearing and −0.004 from the dipolar fields between the atoms (without a sample's shape). Half the change in each element's spin–orbit energy is Ni +0.031, Pd +0.033, Sb +0.004. That splits what two elements cause together equally between them, and would add up to the first part if second order were exact.", "Orbital moments are means over a site's atoms, projected on orthogonalised (Löwdin) atomic orbitals, in second variation, and positive where parallel to the atom's spin.", "The anisotropy field 2|K|/M would be 3.61 T and the hardness 3.21, but no field, magnetic hardness or energy product is given as a value where μ₀M is under 0.2 T.", "The dipolar part is summed over the spin density of the run without spin–orbit coupling. It leaves out each atom's field on itself, taking an atom to be all the points that lie nearest to it.", "In its projected form, r²SCAN sees the spin density only along the direction that is being tested, so a tilt of the spins away from that direction has no exchange field. Symmetry lets the spins cant when they lie along some of these directions. The projected form leaves out the energy of that canting, which can exceed the whole anisotropy, and reverse its sign.", "The finest k-mesh has 2,304 points. The directions' energies are summed on it by tetrahedra, which have no smearing but converge more slowly with the k-mesh. The density, the spin and orbital moments and the elements' shares have a Gaussian smearing of 0.1 eV. The PAW data and the cutoff, of 528 eV, are the defaults of the DFT code."]}, "run_times": {"this_property": ["r²SCAN single point (12 atoms, 288 k-points, spin-polarised): 27 s on 8 vCPUs (Intel Xeon).", "NumPy and SciPy, dipolar sum over the spin density: 6 s on 8 vCPUs (Intel Xeon).", "r²SCAN single point with force-theorem magnetic anisotropy, continued from the converged state (12 atoms, 288 k-points, 2,304-point k-mesh for the non-self-consistent bands, spin-polarised): 5.5 min on 8 vCPUs (Intel Xeon).", "Together these used 49 vCPU-minutes."]}}